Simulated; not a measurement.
{"formula": "Ba2AlRuO6", "space_group": "R-3m", "property": "Bader charges", "method": {"name": "r²SCAN, with Bader's analysis of the density", "program": "our DFT code", "known_error": "In our tests on over 100 crystals, our DFT code's and VASP's mean charges of an element differed by 0.01 e in the median, and by about 0.3 e at most, in perchlorates, where our DFT code's match a calculation with all the electrons."}, "notes": ["A Bader charge is not an oxidation state: in a salt it's usually smaller, and in an alloy it also counts how the atoms share the space.", "Our own script averages the atoms' charges, and gives any maximum of the density on a bond between two like atoms of a non-metal or metalloid to those atoms.", "The remaining notes are on the crystal's structure and ground state.", "r²SCAN can choose the wrong magnetic order, or give one to a crystal that really has none."], "caution": "The crystal's structure or ground state is in some doubt; see the notes after the results.", "values": {"mean_charges_e": {"Ba": 1.61, "Al": 2.58, "Ru": 2.01, "O": -1.3}, "mean_basin_volumes_Å3": {"Ba": 21.3, "Al": 3.2, "Ru": 9.7, "O": 12.5}}, "structure": {"cell": {"a": 5.692, "c": 27.899}, "sites": [["Ba", "6c", 0, 0, 0.1286], ["Ba", "6c", 0, 0, 0.2857], ["Al", "3a", 0, 0, 0], ["Al", "3b", 0, 0, 0.5], ["Ru", "6c", 0, 0, 0.4084], ["O", "18h", 0.1487, 0.8513, 0.4563], ["O", "18h", 0.1635, 0.8365, 0.039]], "relaxed_in": "r²SCAN", "starting_structure": "a calculated one from the Alexandria database"}, "ground_state": {"method": "r²SCAN", "program": "our DFT code", "energy_above_hull_meV_per_atom": 0, "magnetic_order": "antiferromagnetic"}, "notes_on_the_results": {"notes": ["The remaining notes are on the crystal's structure and ground state.", "Without a U, the gap in r²SCAN of a compound with moments on an open d shell can be several times too narrow.", "The ground state leaves out spin–orbit coupling, which is strong on Ru, and can change or remove the moments, and with them the order and any gap."]}, "run_times": {"this_property": ["Our DFT code, r²SCAN single point with Bader charges (20 atoms, 196 k-points, spin-polarised): 32 s on 16 vCPUs (AMD EPYC)."]}}